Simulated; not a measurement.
{"formula": "Au5Sb", "space_group": "Cmmm", "property": "orbital make-up of the electronic states", "method": {"name": "r²SCAN, with Löwdin's projections of the states", "program": "our DFT code", "known_error": "In our tests on 61 crystals, our DFT code and VASP agreed within 0.05 eV on a centre and 1 point on a share nine times in ten, but another choice of orbitals often changes a share by 10 to 60% of itself, and typically moves a centre by 0.1 eV, or by 0.3 for an early metal's d and 0.7 for a metal's p."}, "notes": ["Our DFT code projects the states on free atoms' orbitals, made orthogonal by Löwdin's method, and our own script averages over energy, so counts and shares are approximate.", "A shell's centre is the mean energy of the middle 80% of its filled states, over all its element's atoms, and its marks are the means around their 10% and 90% points. Its count includes its share of the bonds, so a formally empty shell has one too.", "Energies are from the Fermi level, and states are counted down to −12 eV, or −17 for Sb 5s and Sb 5p. A shell may have gaps between its marks, so its centre is a mean and needn't be a level. Weight in a distant band can pull a mark far out, and the centre too.", "Densities of states are of both spins, and are converged to about 5%, except beside narrow peaks and in dips. Those at the Fermi level are averaged over about 0.1 eV, so beside a steep edge they take in its tail.", "These states are calculated without spin–orbit coupling, which would split Au 5d and Sb 5p."], "caution": "Some of these results are doubtful; see the notes after them.", "values": {"filled_shells": {"Au 5d": {"electrons_per_atom": 9.7, "centre_eV": -4.4, "lower_mark_eV": -6.3, "upper_mark_eV": -2.6}, "Sb 5s": {"electrons_per_atom": 1.9, "centre_eV": -9.33, "lower_mark_eV": -11.5, "upper_mark_eV": -2.0}, "Sb 5p": {"electrons_per_atom": 3.4, "centre_eV": -4.28, "lower_mark_eV": -7.4, "upper_mark_eV": -0.6}}, "states_at_the_fermi_level_per_eV_per_atom": 0.32, "mean_states_per_eV_per_atom_in_ranges_from_the_fermi_level": {"−1.5 to 0 eV": 0.38, "−0.3 to 0 eV": 0.32, "0 to 0.3 eV": 0.31, "0 to 1.5 eV": 0.29}, "shares_at_the_fermi_level_percent": {"Sb 5p": 29, "Au 5d": 25, "Sb 5s": 3, "the rest": 44}, "states_at_the_fermi_level_per_eV_per_atom_of_its_element": {"Au 5d": 0.095, "Sb 5s": 0.055, "Sb 5p": 0.56}}, "structure": {"cell": {"a": 4.321, "b": 12.687, "c": 4.112}, "sites": [["Au", "2a", 0, 0, 0], ["Au", "4i", 0, 0.3282, 0], ["Au", "4j", 0, 0.1686, 0.5], ["Sb", "2c", 0.5, 0, 0.5]], "relaxed_in": "r²SCAN", "starting_structure": "a calculated one from the Alexandria database"}, "ground_state": {"method": "r²SCAN", "program": "our DFT code", "energy_above_hull_meV_per_atom": 102, "magnetic_order": "none"}, "notes_on_the_results": {"notes": ["Within 1.5 eV of the Fermi level the density of states, per eV and atom and averaged over about 0.1 eV, is highest (0.52) at −1.30 eV. Within 1.5 eV of the Fermi level it is lowest (0.20) at +1.35 eV.", "The rest of the states lies in shells that aren't named, such as most elements' outer s, or in no orbital, as between the atoms. At the Fermi level it is so large that the named shells are a poor description. Most metals' empty p shells aren't projected on, so their neighbours' counts and shares take in part of that weight.", "The remaining notes are on the crystal's structure and ground state.", "Another structure of this formula, one from Alexandria in space group P-62m, lies 18 meV per atom below the crystal."]}, "run_times": {"this_property": ["Our DFT code, r²SCAN single point with density of states (6 atoms, 9×9×9 k-mesh, 16×16×16 k-mesh for the density of states): 23 s on 16 vCPUs (AMD EPYC)."]}}